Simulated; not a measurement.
{"formula": "CsC2N5", "space_group": "C2/c", "property": "Seebeck coefficient against doping and temperature", "of": {"carriers": "electrons"}, "method": {"name": "Boltzmann equation at a constant relaxation time, on r²SCAN's bands with spin–orbit coupling", "program": "The DFT code and BoltzTraP2 26.3.1", "known_error": "In our only tests with gaps over 1 eV in r²SCAN, on three oxides and TiCoSb, whose gaps reach 2.2 eV, it fell short of all 14 measured coefficients, typically by a third."}, "notes": ["BoltzTraP2 interpolated the bands from 81 k-points that symmetry leaves distinct, and misses further points near the edges by about 1 meV.", "Each mass is that of one parabolic band with as many electrons and the same conductivity or Seebeck coefficient.", "The values without an axis are for grains of all orientations side by side. In so low a symmetry the axes are the conductivity's principal ones, which are found anew at each doping and temperature.", "While one sign of carrier conducts, the coefficient depends on how the relaxation time changes with energy, and not on its length. The second set of values has scattering in proportion to the density of states, which in doped crystals missed measurements by more, nearly always falling short, and sometimes had the wrong sign.", "Doping only moves the Fermi level in the static crystal's bands, which is crude at 10²¹ per cm³. Phonon drag and polarons are left out, and whether the crystal can be so doped or so heated isn't calculated.", "The remaining notes are on the crystal's structure and ground state.", "The gap in r²SCAN is typically 20 to 30% too narrow, by our tests."], "caution": "Some of these results are doubtful; see the notes after them.", "values": {"net_doping_per_cm3": [1e+18, 1e+19, 1e+20, 1e+21], "seebeck_coefficient_microvolt_per_K": {"300 K": [-704, -505, -308, -119], "600 K": [-760, -562, -364, -165], "900 K": [-791, -593, -394, -196]}, "seebeck_coefficient_with_scattering_by_density_of_states_microvolt_per_K": {"300 K": [-661, -463, -266, -81], "600 K": [-741, -542, -345, -156], "900 K": [-793, -595, -397, -207]}, "seebeck_coefficient_by_axis_microvolt_per_K": {"best conducting": {"300 K": [-704, -506, -309, -129], "600 K": [-776, -577, -379, -186], "900 K": [-815, -616, -418, -222]}, "second": {"300 K": [-692, -494, -296, -104], "600 K": [-739, -540, -341, -138], "900 K": [-761, -562, -364, -160]}, "third": {"300 K": [-736, -538, -338, -131], "600 K": [-766, -567, -368, -159], "900 K": [-778, -579, -380, -174]}}, "conductivity_over_relaxation_time_1e18_per_ohm_m_s": {"300 K": [0.0054, 0.054, 0.53, 4.7], "600 K": [0.0038, 0.038, 0.38, 3.3], "900 K": [0.0029, 0.029, 0.29, 2.6]}, "conductivity_over_relaxation_time_by_axis_1e18_per_ohm_m_s": {"best conducting": {"300 K": [0.0072, 0.072, 0.71, 6.3], "600 K": [0.0053, 0.053, 0.53, 4.9], "900 K": [0.0045, 0.045, 0.45, 4.3]}, "second": {"300 K": [0.0068, 0.068, 0.66, 5.4], "600 K": [0.0042, 0.042, 0.41, 3.4], "900 K": [0.0029, 0.028, 0.28, 2.4]}, "third": {"300 K": [0.0023, 0.023, 0.23, 2.3], "600 K": [0.0019, 0.019, 0.19, 1.6], "900 K": [0.0014, 0.014, 0.14, 1.2]}}, "fermi_level_above_the_conduction_band_bottom_eV": {"300 K": [-0.16, -0.1, -0.04, 0.04], "600 K": [-0.37, -0.25, -0.12, 0.01], "900 K": [-0.59, -0.41, -0.23, -0.04]}, "conductivity_mass_in_electron_masses": {"300 K": [5.2, 5.2, 5.3, 6.1], "600 K": [7.4, 7.4, 7.5, 8.5], "900 K": [9.6, 9.6, 9.7, 11]}, "seebeck_mass_in_electron_masses": {"300 K": [5.1, 5.1, 5.0, 4.5], "600 K": [4.0, 3.9, 3.9, 3.5], "900 K": [3.3, 3.3, 3.3, 3.1]}, "highest_power_factor_over_relaxation_time_1e10_W_per_m_K2_s": {"300 K": 7.6, "600 K": 9.3, "900 K": 10}, "doping_at_that_power_factor_per_cm3": {"300 K": 5e+20, "600 K": 7e+20, "900 K": 1e+21}, "seebeck_coefficient_at_that_power_factor_microvolt_per_K": {"300 K": -174, "600 K": -192, "900 K": -196}, "gap_of_these_bands_eV": 4.69}, "structure": {"cell": {"a": 8.424, "b": 11.095, "c": 6.908, "beta": 120.76}, "sites": [["Cs", "4e", 0, 0.1122, 0.25], ["C", "4e", 0, 0.5779, 0.25], ["C", "4e", 0, 0.7052, 0.25], ["N", "4e", 0, 0.8095, 0.25], ["N", "8f", 0.0871, 0.3981, 0.2758], ["N", "8f", 0.147, 0.4894, 0.7937]], "relaxed_in": "r²SCAN", "starting_structure": "a measured one from the Crystallography Open Database"}, "ground_state": {"method": "r²SCAN", "program": "dft", "energy_above_hull_meV_per_atom": 246, "magnetic_order": "none"}, "notes_on_the_results": {"notes": ["The electrons are so heavy that they may hop rather than move in bands, which the calculation assumes.", "The bands have a gap of 4.69 eV, against a gap of 4.69 eV without spin–orbit coupling.", "Within 0.3 eV of their bottom, the conduction bands have minima at Γ (one valley).", "The highest power factor is sought among the dopings of 10¹⁷ to 10²¹ per cm³ that give the coefficient the carriers' own sign, and leave the Fermi level within 0.5 eV of the gap. At 900 K it is still rising at one of those limits."]}, "run_times": {"this_property": ["r²SCAN+SOC single point with band energies, 2 runs (16 atoms, 36 k-points): 17 s (bands at 48 k-points) and 18 s (bands at 65 k-points) on 16 vCPUs (AMD EPYC).", "BoltzTraP2, band interpolation and Boltzmann transport (16 atoms, 14 bands, 81 irreducible k-points): 5 s on 4 vCPUs (Intel Xeon).", "BoltzTraP2, band interpolation and search for valleys (16 atoms, 14 bands, 81 irreducible k-points): 2 s on 4 vCPUs (Intel Xeon).", "Together these used 9.8 vCPU-minutes."]}}